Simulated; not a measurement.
{"formula": "C6H9N7O3", "space_group": "P-1", "property": "electric field gradients and quadrupole couplings", "method": {"name": "r²SCAN+rVV10", "program": "dft", "known_error": "In our tests on 74 crystals, 83 quadrupole couplings of various elements lay typically 10% from the measured ones, and within 25% four times in five, though small ones can be far off."}, "notes": ["The gradients are for atoms at rest. Vzz is the tensor's principal value of largest size. A coupling is the size of eQVzz/h, for the isotope's tabulated quadrupole moment Q (Stone, IAEA, INDC(NDS)-0833, 2021). A site's number counts its element's sites in the structure's order.", "Our tests had no ²H, and no ¹⁴N in a molecule. Where water or a CH₃, NH₃ or NH₄ group turns, a measured coupling is an average, and can be far smaller.", "The remaining notes are on the crystal's structure and ground state.", "In a crystal of molecules, the gap in r²SCAN+rVV10 was typically 35 to 45% narrower than by G₀W₀ in our tests."], "caution": "Some of these results are doubtful; see the notes after them.", "values": {"sites": {"C1": {"Vzz_1e21_V_per_m2": -2.08, "asymmetry": 0.14}, "C2": {"Vzz_1e21_V_per_m2": 0.92, "asymmetry": 0.39}, "C3": {"Vzz_1e21_V_per_m2": 1.61, "asymmetry": 0.51}, "C4": {"Vzz_1e21_V_per_m2": 2.77, "asymmetry": 0.13}, "C5": {"Vzz_1e21_V_per_m2": 5.49, "asymmetry": 0.04}, "C6": {"Vzz_1e21_V_per_m2": 3.01, "asymmetry": 0.79}, "H1": {"Vzz_1e21_V_per_m2": 2.87, "asymmetry": 0.03, "isotope": "2H", "quadrupole_coupling_size_MHz": 0.198, "highest_NQR_line_MHz": 0.15}, "H2": {"Vzz_1e21_V_per_m2": 3.57, "asymmetry": 0.14, "isotope": "2H", "quadrupole_coupling_size_MHz": 0.247, "highest_NQR_line_MHz": 0.193}, "H3": {"Vzz_1e21_V_per_m2": 3.93, "asymmetry": 0.12, "isotope": "2H", "quadrupole_coupling_size_MHz": 0.271, "highest_NQR_line_MHz": 0.211}, "H4": {"Vzz_1e21_V_per_m2": 2.82, "asymmetry": 0.02, "isotope": "2H", "quadrupole_coupling_size_MHz": 0.195, "highest_NQR_line_MHz": 0.147}, "H5": {"Vzz_1e21_V_per_m2": 2.76, "asymmetry": 0.01, "isotope": "2H", "quadrupole_coupling_size_MHz": 0.19, "highest_NQR_line_MHz": 0.143}, "H6": {"Vzz_1e21_V_per_m2": 3.27, "asymmetry": 0.11, "isotope": "2H", "quadrupole_coupling_size_MHz": 0.226, "highest_NQR_line_MHz": 0.176}, "H7": {"Vzz_1e21_V_per_m2": 2.92, "asymmetry": 0.18, "isotope": "2H", "quadrupole_coupling_size_MHz": 0.202, "highest_NQR_line_MHz": 0.161}, "H8": {"Vzz_1e21_V_per_m2": 2.7, "asymmetry": 0.08, "isotope": "2H", "quadrupole_coupling_size_MHz": 0.186, "highest_NQR_line_MHz": 0.144}, "H9": {"Vzz_1e21_V_per_m2": 2.68, "asymmetry": 0.08, "isotope": "2H", "quadrupole_coupling_size_MHz": 0.186, "highest_NQR_line_MHz": 0.143}, "O1": {"Vzz_1e21_V_per_m2": -13.9, "asymmetry": 0.83, "isotope": "17O", "quadrupole_coupling_size_MHz": 8.62, "highest_NQR_line_MHz": 2.34}, "O2": {"Vzz_1e21_V_per_m2": 14.9, "asymmetry": 0.23, "isotope": "17O", "quadrupole_coupling_size_MHz": 9.22, "highest_NQR_line_MHz": 2.74}, "O3": {"Vzz_1e21_V_per_m2": -14.7, "asymmetry": 0.12, "isotope": "17O", "quadrupole_coupling_size_MHz": 9.09, "highest_NQR_line_MHz": 2.72}, "N1": {"Vzz_1e21_V_per_m2": -6.4, "asymmetry": 0.44, "Vzz_axis": "at 89° to its shortest bond (to N)", "isotope": "14N", "quadrupole_coupling_size_MHz": 3.16, "highest_NQR_line_MHz": 2.72}, "N2": {"Vzz_1e21_V_per_m2": -7.1, "asymmetry": 0.91, "Vzz_axis": "at 41° to its shortest bond (to C)", "isotope": "14N", "quadrupole_coupling_size_MHz": 3.51, "highest_NQR_line_MHz": 3.43}, "N3": {"Vzz_1e21_V_per_m2": -11.6, "asymmetry": 0.16, "Vzz_axis": "at 43° to its shortest bond (to C)", "isotope": "14N", "quadrupole_coupling_size_MHz": 5.75, "highest_NQR_line_MHz": 4.54}, "N4": {"Vzz_1e21_V_per_m2": 8.51, "asymmetry": 0.87, "Vzz_axis": "at 48° to its shortest bond (to N)", "isotope": "14N", "quadrupole_coupling_size_MHz": 4.21, "highest_NQR_line_MHz": 4.07}, "N5": {"Vzz_1e21_V_per_m2": -6.69, "asymmetry": 0.63, "Vzz_axis": "at 58° to its shortest bond (to C)", "isotope": "14N", "quadrupole_coupling_size_MHz": 3.31, "highest_NQR_line_MHz": 3.0}, "N6": {"Vzz_1e21_V_per_m2": -10.4, "asymmetry": 0.21, "Vzz_axis": "at 55° to its shortest bond (to N)", "isotope": "14N", "quadrupole_coupling_size_MHz": 5.15, "highest_NQR_line_MHz": 4.13}, "N7": {"Vzz_1e21_V_per_m2": -5.38, "asymmetry": 0.61, "Vzz_axis": "at 89° to the line to its nearest atom, an H", "isotope": "14N", "quadrupole_coupling_size_MHz": 2.66, "highest_NQR_line_MHz": 2.4}}}, "structure": {"cell": {"a": 5.056, "b": 8.803, "c": 10.191, "alpha": 86.82, "beta": 82.25, "gamma": 86.02}, "sites": [["C", "2i", 0.0544, 0.2833, 0.0006], ["C", "2i", 0.2346, 0.0655, 0.343], ["C", "2i", 0.2906, 0.2702, 0.7528], ["C", "2i", 0.3832, 0.3675, 0.8474], ["C", "2i", 0.4083, 0.1675, 0.402], ["C", "2i", 0.4163, 0.2687, 0.6115], ["H", "2i", 0.0361, 0.1202, 0.3383], ["H", "2i", 0.0931, 0.6268, 0.7301], ["H", "2i", 0.1616, 0.5978, 0.5808], ["H", "2i", 0.2108, 0.9582, 0.4007], ["H", "2i", 0.3235, 0.042, 0.2422], ["H", "2i", 0.3047, 0.5485, 0.2778], ["H", "2i", 0.3567, 0.4825, 0.1151], ["H", "2i", 0.4134, 0.2806, 0.3527], ["H", "2i", 0.3875, 0.8819, 0.5979], ["O", "2i", 0.0578, 0.5602, 0.6617], ["O", "2i", 0.2915, 0.1846, 0.54], ["O", "2i", 0.3851, 0.6628, 0.4289], ["N", "2i", 0.0155, 0.8109, 0.0893], ["N", "2i", 0.113, 0.7362, 0.8883], ["N", "2i", 0.0945, 0.1812, 0.7862], ["N", "2i", 0.2278, 0.8889, 0.0329], ["N", "2i", 0.2545, 0.3739, 0.9709], ["N", "2i", 0.2788, 0.842, 0.9139], ["N", "2i", 0.4083, 0.5497, 0.1853]], "relaxed_in": "r²SCAN+rVV10", "starting_structure": "a measured one from the Crystallography Open Database"}, "ground_state": {"method": "r²SCAN+rVV10", "program": "dft", "energy_above_hull_meV_per_atom": 277, "magnetic_order": "none"}, "notes_on_the_results": {"notes": ["By Löwdin's projections, N3's p orbital along the axis of Vzz holds 1.57 electrons, and the two across it 1.05 each on average; N4's p orbital along the axis of Vzz holds 0.91 electrons, and the two across it 1.34 each on average; N6's p orbital along the axis of Vzz holds 1.49 electrons, and the two across it 1.03 each on average. These counts move charge from anions to cations, so they compare only between sites with like neighbours, and to about 0.03 electron. In our tests such counts followed large changes of a gradient, but not always those of about 10%.", "Where the asymmetry is near 1, Vzz's sign and axis say little.", "The remaining notes are on the crystal's structure and ground state.", "Its volume ends 8% smaller than in the measured structure from which it began. The calculation leaves out thermal and zero-point expansion."]}, "run_times": {"this_property": ["r²SCAN+rVV10 single point with electric field gradients (50 atoms, 96 k-points): 19 s on 16 vCPUs (AMD EPYC).", "r²SCAN+rVV10 single point (50 atoms, 96 k-points): 32 s on 16 vCPUs (AMD EPYC).", "Together these used 14 vCPU-minutes."]}}